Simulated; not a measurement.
{"material": "amorphous SiO₂/largely crystalline HfO₂ with an oxide layer of 50% C and 50% Sr", "family": "dipole layers between amorphous silica and largely crystalline hafnia", "design": {"dopant": "C", "codopant": "Sr", "share": 50}, "added_cations_1e14_per_cm2": {"C": 3.63, "Sr": 3.63}, "method": "Learned potentials made this structure. NEP89 quenched the two films, and PET-MAD relaxed them, and then, with every mass set to 25 u, melted the middle of the stack at 5000 K, held it at 3200 K for 4.5 ps, cooled it to 1400 K in 9 ps and then to 100 K, and relaxed it. r²SCAN at 500 eV (PAW, Γ point, dipole correction) then relaxed it for up to 12 steps, towards 0.12 eV/Å. Atoms tagged 0 stayed where the potentials put them, and those tagged 2 moved as one body. The undoped stacks' and crystalline oxides' values were calculated beforehand in the DFT code, with the same PAW files. A threshold shift is the vacuum step of a blank, which is the same stack with a layer of HfO₂, less this stack's. In trials with C alone, no chain of bonds joined the silica to the hafnia in 12 of 16 cells. The shift of such a cell is that of two separate faces with the oxide between them, and not of a bonded gate stack. About half of the carbon was free CO₂.", "check_against_measurements": "This method missed its check: for six elements, differences between mean shifts were 0.32 V off, where 0.25 was allowed and predicting no change gives 0.44. That supports a large change's direction, and not its size. The other quantities are unchecked. No measured shift was compared for C. Measured with Sr alone, in other stacks: the most negative of five caps of unknown dose (Kirsch et al., Applied Physics Letters, 2008), whose shifts were 0.25 to 0.6 V in size (Sivasubramani et al., VLSI Symposium 2007).", "limits": "There is no silicon channel, gate metal or fixed charge, and the layer was put at the interface by hand. The potentials have no explicit long-range electrostatics. PET-MAD's energies favour large dipoles more than r²SCAN's do, so it probably exaggerates differences between layers. The slab's free faces can set its gap. The melt's height is fixed by an assumed volume for each oxide, which the added thickness mostly repeats.", "note": "This is one small glass. Its step scatters from glass to glass by 0.6 to 1.2 V, depending on the layer, so only the mean of many is a prediction. A state's shares are as the DFT code divides it among the atoms, and another division would give other shares.", "zero_of_the_shifts": "The blank only adds HfO₂ to HfO₂, which should shift nothing, yet its vacuum step lies 0.26 ± 0.05 V from that of the stack with no layer, for an unknown cause. So the zero of these shifts is unsure by about that much, and those from the blank were mostly more negative than the measured ones.", "threshold_shift_of_all_cells_V": {"mean": -0.908, "standard_error": 0.102, "cells": 125, "mean_from_the_stack_with_no_layer": -0.639}, "r2SCAN": {"vacuum_step_hafnia_less_silica_eV": -0.545, "slab_gap_eV": 4.044, "highest_filled_state_shares": {"O": 0.95, "Si": 0.03, "Hf": 0.0, "C": 0.0, "Sr": 0.01}, "lowest_empty_state_shares": {"O": 0.65, "Si": 0.27, "Hf": 0.01, "C": 0.0, "Sr": 0.07}, "threshold_shift_V": -0.223, "largest_force_left_eV_per_angstrom": 0.41, "dopants": {"C": {"effective_coordination_number": 2.68, "oxygen_bond_angstrom": 1.251, "share_of_its_oxygens_on_Si": 0.0, "share_of_its_oxygens_on_Hf": 0.64}, "Sr": {"effective_coordination_number": 4.65, "oxygen_bond_angstrom": 2.484, "share_of_its_oxygens_on_Si": 0.42, "share_of_its_oxygens_on_Hf": 0.47}}, "Si_O_Si_bridges": 44, "oxygens_on_one_Si": 8, "O_O_bonds": 0}, "structure_from_the_learned_potentials": {"cell_angstrom": [10.5, 10.5, 30.0], "elements": "O Si Si O O Si Si O O Si O O O O O O Si Si O O O O O Si O O O O O Si O O Si Si Si O O O O O Si O Si O O Si O Si O O O O O O Si Si Si O Si O Si O O O O O Si Si Si O O O O O Hf O O O O O Hf O Hf O Hf O O O O Hf O O O O O Hf O Hf Hf O Hf O O Hf Hf O O O O Hf O O Hf O O Hf Hf O Hf Hf O Hf Hf O O O Hf O O O O Hf O Hf O O Hf Hf O O O O O O O C Sr O O O Sr O Sr O C O C O O Sr C O O O", "tags": "10001001011011011111001100001111101001110010110010011001110010110010011122221221212122121122222112222121121211221221121211111121211221122211111111111111111111111111", "positions_angstrom": [[1.279, 2.501, 10.731], [0.858, 0.258, 6.692], [0.683, 7.931, 6.344], [0.767, 7.976, 7.974], [7.751, 2.188, 13.677], [5.648, 7.048, 6.598], [1.409, 3.101, 6.757], [4.415, 5.544, 12.39], [6.904, 7.275, 5.546], [4.544, 4.259, 15.384], [0.216, 8.679, 12.281], [8.52, 2.298, 8.219], [5.428, 3.105, 14.562], [4.136, 10.266, 10.887], [2.857, 6.079, 8.064], [5.643, 5.312, 15.973], [2.915, 5.31, 13.018], [6.811, 2.348, 15.026], [6.939, 6.177, 11.38], [1.586, 8.187, 10.269], [10.346, 3.455, 6.499], [1.143, 9.414, 5.81], [3.845, 3.46, 16.597], [9.539, 9.459, 11.403], [4.306, 6.373, 5.943], [8.108, 4.556, 6.998], [7.948, 8.412, 7.631], [8.141, 2.042, 5.746], [9.972, 6.43, 11.198], [8.298, 3.103, 9.622], [8.352, 8.359, 11.142], [1.97, 6.63, 12.496], [5.282, 6.481, 11.363], [8.178, 8.204, 6.01], [5.57, 9.573, 11.141], [1.36, 10.481, 8.215], [1.685, 6.778, 5.816], [4.007, 3.789, 9.236], [6.318, 9.459, 9.63], [6.81, 0.867, 15.758], [8.206, 0.493, 6.3], [6.148, 6.028, 7.747], [8.766, 1.862, 12.462], [6.993, 0.261, 7.395], [2.014, 4.011, 12.681], [0.832, 7.324, 11.514], [1.627, 2.932, 8.344], [8.802, 3.104, 6.823], [10.142, 9.8, 9.916], [5.395, 8.51, 7.328], [6.852, 3.969, 9.249], [8.13, 2.355, 11.024], [4.433, 6.269, 10.007], [9.749, 0.4, 6.814], [2.838, 5.842, 6.47], [0.918, 3.688, 9.685], [8.375, 6.762, 10.748], [9.794, 3.894, 9.663], [6.639, 9.308, 8.063], [1.596, 1.596, 6.124], [1.276, 2.569, 12.398], [2.412, 4.269, 6.184], [5.161, 8.044, 11.743], [0.969, 7.564, 15.644], [9.667, 7.594, 5.821], [8.064, 9.692, 5.305], [3.369, 5.215, 9.347], [0.899, 9.18, 9.065], [7.376, 5.182, 8.315], [8.307, 6.196, 9.221], [10.17, 2.633, 12.769], [1.794, 5.016, 10.02], [4.534, 6.594, 22.884], [4.204, 8.343, 24.694], [3.056, 10.094, 24.269], [7.013, 4.844, 24.648], [3.536, 9.206, 16.938], [9.457, 8.347, 24.692], [7.056, 10.097, 22.689], [8.698, 5.158, 17.688], [0.392, 1.344, 23.162], [0.928, 6.55, 18.862], [5.649, 4.843, 23.17], [0.637, 8.608, 20.965], [3.059, 3.093, 24.266], [1.761, 4.849, 24.645], [9.542, 0.401, 15.042], [7.062, 6.588, 22.687], [5.543, 8.41, 16.516], [1.534, 2.946, 20.602], [4.532, 3.094, 22.876], [4.53, 10.096, 22.884], [9.783, 6.597, 22.879], [1.759, 1.344, 24.635], [9.456, 4.849, 24.695], [4.976, 8.278, 18.642], [8.692, 9.763, 20.456], [8.312, 6.594, 24.272], [5.647, 1.346, 23.173], [9.454, 1.34, 24.69], [8.31, 3.095, 24.277], [5.695, 3.451, 18.717], [1.806, 3.098, 22.682], [3.713, 2.77, 18.429], [6.858, 10.275, 20.448], [7.062, 3.094, 22.69], [6.059, 10.008, 18.661], [9.782, 3.098, 22.886], [1.608, 2.277, 17.533], [6.784, 4.811, 17.493], [9.776, 10.094, 22.874], [7.015, 8.344, 24.64], [1.81, 7.827, 17.549], [1.806, 10.091, 22.681], [1.811, 6.593, 22.682], [9.88, 5.313, 19.274], [6.744, 3.14, 20.513], [4.201, 1.348, 24.694], [9.811, 8.762, 19.249], [3.058, 6.593, 24.27], [1.213, 9.457, 18.628], [8.028, 1.139, 17.505], [7.073, 6.44, 20.567], [0.541, 4.712, 21.008], [9.909, 2.05, 17.25], [2.909, 1.425, 19.772], [0.397, 4.848, 23.167], [5.732, 4.907, 21.083], [1.763, 8.346, 24.639], [4.352, 9.206, 14.824], [1.269, 10.33, 15.285], [8.31, 10.093, 24.271], [7.012, 1.348, 24.649], [2.02, 10.052, 20.471], [3.473, 6.96, 18.16], [4.203, 4.84, 24.689], [0.396, 8.348, 23.164], [5.644, 8.345, 23.17], [6.084, 8.281, 20.822], [8.89, 7.028, 19.878], [7.698, 1.698, 19.389], [8.152, 4.589, 20.286], [6.216, 6.528, 18.723], [2.953, 4.059, 19.608], [2.035, 1.296, 12.889], [0.16, 0.127, 15.167], [7.021, 9.282, 14.422], [6.405, 10.212, 12.318], [10.016, 7.799, 17.24], [0.66, 1.228, 21.056], [3.44, 1.617, 9.664], [9.296, 7.984, 15.115], [2.784, 6.352, 20.489], [3.362, 5.078, 14.572], [0.424, 2.502, 17.857], [5.797, 1.414, 21.108], [4.465, 8.944, 16.051], [0.203, 3.276, 18.932], [9.112, 0.264, 12.236], [2.87, 9.642, 12.923], [10.185, 7.786, 15.948], [3.562, 8.881, 20.052], [8.906, 10.021, 17.848], [7.407, 3.158, 16.335]]}, "structure_after_r2SCAN": {"cell_angstrom": [10.5, 10.5, 30.0], "elements": "O Si Si O O Si Si O O Si O O O O O O Si Si O O O O O Si O O O O O Si O O Si Si Si O O O O O Si O Si O O Si O Si O O O O O O Si Si Si O Si O Si O O O O O Si Si Si O O O O O Hf O O O O O Hf O Hf O Hf O O O O Hf O O O O O Hf O Hf Hf O Hf O O Hf Hf O O O O Hf O O Hf O O Hf Hf O Hf Hf O Hf Hf O O O Hf O O O O Hf O Hf O O Hf Hf O O O O O O O C Sr O O O Sr O Sr O C O C O O Sr C O O O", "tags": "10001001011011011111001100001111101001110010110010011001110010110010011122221221212122121122222112222121121211221221121211111121211221122211111111111111111111111111", "positions_angstrom": [[1.347, 2.461, 10.739], [0.858, 0.258, 6.692], [0.683, 7.931, 6.344], [0.767, 7.976, 7.974], [7.704, 2.291, 13.608], [5.648, 7.048, 6.598], [1.409, 3.101, 6.757], [4.368, 5.533, 12.298], [6.904, 7.275, 5.546], [4.414, 4.324, 15.234], [0.19, 8.729, 12.218], [8.52, 2.298, 8.219], [5.342, 3.246, 14.361], [4.078, 10.274, 10.863], [2.857, 6.079, 8.064], [5.461, 5.356, 15.914], [2.858, 5.352, 12.93], [6.664, 2.433, 14.881], [6.931, 6.194, 11.359], [1.59, 8.216, 10.256], [10.346, 3.455, 6.499], [1.143, 9.414, 5.81], [3.606, 3.416, 16.28], [9.499, 9.493, 11.358], [4.306, 6.373, 5.943], [8.108, 4.556, 6.998], [7.948, 8.412, 7.631], [8.141, 2.042, 5.746], [9.951, 6.454, 11.174], [8.306, 3.112, 9.614], [8.327, 8.38, 11.089], [1.934, 6.658, 12.414], [5.273, 6.486, 11.325], [8.178, 8.204, 6.01], [5.519, 9.588, 11.116], [1.36, 10.481, 8.215], [1.685, 6.778, 5.816], [4.044, 3.793, 9.144], [6.275, 9.474, 9.608], [6.572, 0.922, 15.515], [8.206, 0.493, 6.3], [6.148, 6.028, 7.747], [8.721, 1.901, 12.418], [6.993, 0.261, 7.395], [1.977, 4.024, 12.652], [0.794, 7.363, 11.48], [1.627, 2.932, 8.344], [8.802, 3.104, 6.823], [10.119, 9.807, 9.87], [5.395, 8.51, 7.328], [6.852, 3.969, 9.249], [8.064, 2.35, 10.983], [4.461, 6.27, 9.949], [9.749, 0.4, 6.814], [2.838, 5.842, 6.47], [0.951, 3.652, 9.706], [8.361, 6.778, 10.732], [9.824, 3.854, 9.688], [6.639, 9.308, 8.063], [1.596, 1.596, 6.124], [1.229, 2.583, 12.409], [2.412, 4.269, 6.184], [5.15, 8.05, 11.696], [0.978, 7.775, 15.175], [9.667, 7.594, 5.821], [8.064, 9.692, 5.305], [3.392, 5.203, 9.324], [0.899, 9.18, 9.065], [7.376, 5.182, 8.315], [8.31, 6.194, 9.209], [10.108, 2.71, 12.67], [1.837, 4.98, 10.019], [4.202, 6.836, 22.574], [3.871, 8.586, 24.385], [2.723, 10.336, 23.959], [6.68, 5.086, 24.339], [3.435, 9.454, 16.628], [9.124, 8.589, 24.382], [6.723, 10.34, 22.379], [8.564, 5.508, 17.148], [0.059, 1.586, 22.853], [0.557, 6.911, 18.431], [5.316, 5.086, 22.86], [0.392, 8.79, 20.656], [2.726, 3.336, 23.957], [1.428, 5.092, 24.335], [9.413, 0.396, 14.859], [6.729, 6.83, 22.377], [5.434, 8.581, 16.328], [1.161, 3.208, 20.288], [4.199, 3.336, 22.566], [4.197, 10.339, 22.574], [9.45, 6.84, 22.569], [1.427, 1.586, 24.325], [9.124, 5.092, 24.386], [4.754, 8.534, 18.416], [8.41, 9.759, 20.194], [7.979, 6.837, 23.962], [5.314, 1.589, 22.864], [9.122, 1.582, 24.381], [7.977, 3.338, 23.967], [5.334, 3.531, 18.488], [1.474, 3.34, 22.373], [3.366, 2.97, 18.164], [6.654, 10.493, 20.222], [6.729, 3.337, 22.381], [5.92, 10.325, 18.347], [9.45, 3.34, 22.577], [1.257, 2.49, 17.279], [6.712, 4.938, 17.363], [9.443, 10.337, 22.564], [6.682, 8.586, 24.331], [1.632, 8.213, 17.158], [1.474, 10.334, 22.372], [1.478, 6.836, 22.372], [9.619, 5.526, 18.813], [6.391, 3.301, 20.206], [3.868, 1.591, 24.385], [9.592, 8.864, 18.944], [2.726, 6.836, 23.96], [0.964, 9.718, 18.35], [7.564, 1.117, 17.392], [6.779, 6.659, 20.24], [0.17, 4.977, 20.669], [9.57, 2.038, 17.08], [2.581, 1.67, 19.521], [0.064, 5.091, 22.858], [5.496, 5.128, 20.792], [1.43, 8.588, 24.329], [4.322, 9.282, 14.554], [1.083, 10.601, 15.606], [7.977, 10.336, 23.961], [6.68, 1.591, 24.34], [1.732, 10.322, 20.186], [3.207, 7.287, 17.927], [3.87, 5.082, 24.38], [0.063, 8.59, 22.854], [5.312, 8.588, 22.861], [5.782, 8.499, 20.457], [8.627, 7.14, 19.571], [7.498, 1.809, 19.296], [7.676, 4.761, 19.475], [5.956, 6.764, 18.426], [2.566, 4.321, 19.275], [1.872, 1.306, 13.023], [-0.003, 0.27, 15.244], [7.029, 9.294, 14.295], [6.398, 10.252, 12.236], [9.963, 8.213, 16.667], [0.321, 1.471, 20.748], [3.522, 1.605, 9.532], [9.272, 7.874, 14.552], [2.32, 6.661, 20.144], [3.274, 5.243, 14.483], [0.052, 2.619, 17.6], [5.445, 1.607, 20.809], [4.391, 9.108, 15.793], [-0.2, 3.469, 18.631], [9.086, 0.308, 12.172], [2.708, 9.677, 12.827], [10.166, 7.932, 15.411], [3.32, 9.217, 19.776], [8.6, 10.072, 17.593], [7.175, 3.175, 16.275]]}, "run_times": ["melt and quench of 2 cells with the learned potential PET-MAD, 64 runs (164 atoms): 3,120 to 6,365 s each on 4 vCPUs (AMD EPYC, Intel Xeon).", "r²SCAN relaxation, 126 runs (164 atoms): 110 to 1,113 s each on 16 vCPUs (AMD EPYC, Intel Xeon).", "HSE06 single point, 4 runs (164 atoms): 417 to 576 s each on 16 vCPUs (AMD EPYC)."]}